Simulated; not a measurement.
{"material": "amorphous Zn₅₈Sn₄₂ oxide", "nominal_atomic_percent": {"O": 58.68, "Sn": 17.36, "Zn": 23.97}, "how_its_cells_were_made": "The learned potential PET-MAD-S 1.6 cooled 6 melts of about 100 atoms (starting temperature 2900 to 3700 K) at 64 to 82 K/ps, with its pressure corrected to DFT's, to 45% of their starting temperature, and then to 300 K in a few ps. VASP, in r²SCAN+rVV10 without spin, then relaxed each glass's atoms and volume at 0 K. Springs kept the hot anions from pairing. So fast a quench leaves more disorder than a real glass has, and the composition may really crystallise or unmix.", "cells": 6, "density": {"method": "The volume that VASP's r²SCAN+rVV10 gave after the learned potential's quench.", "known_error": "It was 4% from the measured density (root mean square) in 45 oxide glasses and dense films.", "g_per_cm3": 6.22}, "thermal_conductivity": {"method": "Calculated by the harmonic theory of Allen and Feldman, in r²SCAN+rVV10 without spin, by our plane-wave PAW DFT code. That relaxed each cell's atoms again at its volume, to 0.003 eV/Å, and found its force constants by perturbation theory, at 500 eV and Γ. They were interpolated to 4×4×4 wavevectors, with the long-ranged forces of the Born charges. A mode's diffusivity sums its couplings to the others by the heat flux, and we gave that sum's delta function a Gaussian's standard deviation of 0.98 to 1 meV, which is four spacings of the lower half of the modes. The modes have Bose–Einstein statistics, and the structure is frozen at every temperature. Anharmonicity, the long free paths of sound waves, any electrons' heat and a film's interfaces are left out.", "known_error": "It usually reads low, and it failed its check on films. For about 55 bulk oxide glasses at room temperature, it gave a median 0.8 of the measured value, and 0.65 to 1.1 for eight in ten. About a quarter of those were measured as diffusivities, which we multiplied by our own heat capacities. For 19 oxide and nitride films the median was 0.8 too, but that range was 0.5 to 1.6, and it predicted the changes between one laboratory's films no better than assuming none. In–Zn and In–Ga–Zn oxides read 0.45 to 0.75, and no oxide of Hf or Zr could be checked. Other temperatures are nearly unchecked, and the cold values can be much lower still, as Si₃N₄'s was at 100 K.", "numerical_tests": "In tests on three to fourteen oxide cells each, other k-points, a higher cutoff or HSE06 moved the value at 300 K by under 2%. Twice the atoms moved Al₂O₃'s by 2%, and SiO₂'s by −1 ± 8%. VASP's force constants, with our own sum, agreed within 3% in two cells.", "cautions": ["Some of these results are doubtful; see the notes after them."], "at_300_k_w_per_m_k": 0.817, "its_standard_error_over_the_cells": 0.007, "by_cell_at_300_k_w_per_m_k": {"1": 0.809, "2": 0.819, "3": 0.822, "4": 0.85, "5": 0.801, "6": 0.802}, "thermal_diffusivity_at_300_k_mm2_per_s": 0.308, "by_temperature_w_per_m_k": {"100 K": 0.459, "150 K": 0.604, "200 K": 0.703, "250 K": 0.77, "300 K": 0.817, "400 K": 0.874, "500 K": 0.904, "600 K": 0.922}, "notes_on_the_results": {"cautions": ["In cell 6, the Bragg reflections are near or over our limit for a glass, so there may be some crystalline order."]}}, "minimum_thermal_conductivity": {"method": "Cahill and Pohl's formula, for comparison, with the speeds of sound from Voigt's averages of VASP's r²SCAN+rVV10 elastic constants. For those a learned potential proposed how the ions follow a strain.", "known_error": "For about 75 oxides and nitrides, the value at 300 K was a median 1.0 times the measured one, and 0.7 to 1.6 for eight in ten. Such cells' Young's moduli average about a fifth under the measured ones, so the speeds are probably a tenth low.", "longitudinal_and_transverse_speeds_km_per_s": [5.34, 2.68], "at_300_k_w_per_m_k": 0.99, "at_high_temperature_w_per_m_k": 1.1}, "thermodynamics": {"method": "Our harmonic sums over the same r²SCAN+rVV10 modes of our DFT code, at constant volume.", "known_error": "They weren't checked against measurements. They leave out anharmonicity, expansion, the glass transition and the configurational entropy.", "heat_capacity_j_per_g_k": {"100 K": 0.19, "150 K": 0.277, "200 K": 0.343, "250 K": 0.392, "300 K": 0.427, "400 K": 0.47, "500 K": 0.495, "600 K": 0.509}, "vibrational_entropy_at_300_k_j_per_k_and_mole_of_atoms": 21.5, "zero_point_energy_mev_per_atom": 63.1}, "vibrations": {"method": "Our sums over the same harmonic r²SCAN+rVV10 modes and Allen–Feldman diffusivities of our DFT code, with the cells pooled. A participation ratio is 1 where all atoms share a mode's energy equally.", "known_error": "They weren't checked against measurements. In four cells of various glasses, VASP's wavenumbers agreed within about 5 cm⁻¹ (root mean square). So small a cell describes the lowest band poorly, and overstates a localised mode's participation ratio.", "columns": ["per cent of the modes", "their mean diffusivity in mm²/s", "per cent of the conductivity at 300 K", "their mean participation ratio at Γ", "per cent of the infrared intensity at Γ, by the Born charges of every cell"], "by_wavenumber_per_cm": {"0 to 50": [1.4, 0.957, 5.8, 0.14, 0.2], "50 to 100": [9.0, 0.449, 16.6, 0.28, 1.2], "100 to 150": [12.3, 0.393, 19.5, 0.32, 2.3], "150 to 200": [10.0, 0.384, 15.0, 0.37, 3.6], "200 to 250": [8.9, 0.312, 10.5, 0.38, 5.8], "250 to 300": [7.8, 0.223, 6.3, 0.36, 8.1], "300 to 350": [6.1, 0.187, 3.9, 0.3, 10.0], "350 to 400": [5.8, 0.189, 3.5, 0.23, 13.6], "400 to 450": [6.5, 0.22, 4.2, 0.25, 16.2], "450 to 500": [6.5, 0.249, 4.4, 0.27, 11.3], "500 to 550": [6.3, 0.246, 3.9, 0.25, 9.2], "550 to 600": [5.9, 0.214, 2.9, 0.24, 7.3], "600 to 650": [5.4, 0.181, 2.0, 0.17, 5.0], "650 to 700": [4.4, 0.134, 1.1, 0.13, 3.3], "700 to 750": [3.0, 0.073, 0.4, 0.07, 2.0], "750 to 800": [0.7, 0.013, 0.0, 0.03, 0.6], "800 to 850": [0.1, 0.003, 0.0, 0.01, 0.1]}}, "dielectric_response": {"method": "Perturbation theory in r²SCAN+rVV10 by our DFT code, on a shifted 2×2×2 mesh, with the ions' part from the harmonic modes at Γ. One soft mode can dominate that part in a cell, so these are medians over every cell.", "known_error": "These weren't themselves checked against measurements. In 356 oxide cells both constants were a median 2% above those of a method in VASP, whose static constant erred by about 25% against measured oxides. That one was 1.6 to 1.8 times too high for five of nine films with much La or Zr, and only 0.4 to 0.6 of the four highest measured constants, those of Nb₂O₅, SrTa₂O₆, LaLuO₃ and a bismuth borate.", "electronic_dielectric_constant": 4.29, "static_dielectric_constant": 14.7, "mean_born_charges_e": {"O": -2.07, "Sn": 3.99, "Zn": 2.19}}, "run_times": ["r²SCAN+rVV10 relaxation, perturbation theory with a field and Allen–Feldman sums in our DFT code, 6 runs (99 to 102 atoms): 587 to 658 s each on 16 vCPUs (AMD EPYC)."]}